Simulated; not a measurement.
{"formula": "In2SeS2", "space_group": "I4_1md", "property": "phonon spectrum", "method": {"name": "harmonic phonons by finite displacements in r²SCAN+rVV10", "program": "The DFT code for the forces and phonopy 4.13 for the interpolation, with our own scripts for the force constants and sums", "known_error": "In our tests of r²SCAN on insulators without moments, the highest optical frequency at Γ, without any longitudinal shift, was typically 1.3% from the measured one (91 crystals) and the entropy at 298 K 1.2% (62), with nine in ten within about 6 and 4%, but one soft polar mode was 30% too low."}, "notes": ["The force constants are from frozen waves at 4 distinct wavevectors, on a superlattice that is at least 14 Å across.", "The LO–TO splitting is from Born charges and ε∞ found by perturbation theory with r²SCAN.", "The sums over the modes are given whether or not the crystal survives to each temperature, and leave out anharmonicity and thermal expansion.", "An instability between the calculated wavevectors could be missed, as could a weak one to a uniform strain.", "The Debye temperature is that of a Debye spectrum with the same mean frequency, and can lie far from the usual one, which rests on the sound waves.", "The dispersion's lines are in the reciprocal axes of the conventional cell, and run from Γ up to the wave that doubles the primitive cell. A point with * is interpolated, which is least sure for the lowest branches, and can make a real mode imaginary. At ζ = 0 the longitudinal modes have their shift for that direction.", "Wavevectors q are in the reciprocal axes of the conventional cell.", "The remaining notes are on the crystal's structure and ground state.", "The gap in r²SCAN+rVV10 is typically 20 to 30% too narrow, by our tests."], "values": {"has_imaginary_modes": false, "highest_frequency_cm-1": 354, "optical_frequencies_at_gamma_cm-1": [31, 41, 41, 47, 47, 74, 77, 86, 86, 110, 160, 211, 218, 219, 219, 228, 244, 244, 254, 278, 278, 294, 294, 307, 307, 310, 354], "frequencies_at_zone_boundary_cm-1": {"q = (0, 0, 1)": [18, 18, 42, 42, 57, 57, 62, 62, 64, 64, 88, 88, 142, 142, 215, 215, 219, 219, 242, 242, 249, 249, 279, 279, 301, 301, 306, 306, 342, 342], "q = (1/2, 0, 1/2)": [19, 27, 28, 41, 42, 52, 62, 65, 70, 74, 89, 98, 117, 142, 206, 214, 219, 228, 232, 246, 251, 265, 279, 281, 293, 305, 307, 308, 330, 348], "q = (1/2, 1/2, 0)": [21, 21, 41, 41, 56, 56, 67, 67, 71, 71, 97, 97, 122, 122, 205, 205, 225, 225, 239, 239, 266, 266, 286, 286, 296, 296, 306, 306, 338, 338]}, "dispersion_cm-1": {"(ζ, 0, 0)": {"ζ = 0": [0, 0, 0, 31, 41, 41, 47, 50, 74, 77, 86, 87, 110, 160, 211, 218, 219, 226, 228, 244, 254, 267, 278, 294, 294, 297, 307, 308, 310, 354], "ζ = 1/2*": [23, 27, 34, 40, 47, 53, 56, 63, 71, 73, 88, 97, 115, 144, 205, 215, 219, 229, 233, 243, 251, 268, 279, 285, 296, 301, 306, 307, 326, 349], "ζ = 1": [18, 18, 42, 42, 57, 57, 62, 62, 64, 64, 88, 88, 142, 142, 215, 215, 219, 219, 242, 242, 249, 249, 279, 279, 301, 301, 306, 306, 342, 342]}, "(ζ, ζ, 0)": {"ζ = 0": [0, 0, 0, 31, 41, 41, 47, 50, 74, 77, 86, 87, 110, 160, 211, 218, 219, 226, 228, 244, 254, 267, 278, 294, 294, 297, 307, 308, 310, 354], "ζ = 1/4*": [12, 29, 32, 41, 45, 49, 51, 61, 72, 75, 90, 94, 108, 148, 205, 212, 223, 227, 231, 246, 257, 267, 283, 292, 292, 295, 307, 308, 319, 351], "ζ = 1/2": [21, 21, 41, 41, 56, 56, 67, 67, 71, 71, 97, 97, 122, 122, 205, 205, 225, 225, 239, 239, 266, 266, 286, 286, 296, 296, 306, 306, 338, 338]}, "(0, 0, ζ)": {"ζ = 0": [0, 0, 0, 31, 41, 41, 47, 47, 74, 77, 86, 86, 116, 160, 211, 218, 219, 219, 228, 244, 244, 254, 278, 278, 294, 307, 307, 310, 332, 354], "ζ = 1/2*": [19, 19, 40, 40, 42, 45, 52, 52, 69, 74, 88, 88, 126, 155, 212, 217, 219, 219, 232, 247, 247, 250, 278, 278, 296, 307, 307, 308, 333, 351], "ζ = 1": [18, 18, 42, 42, 57, 57, 62, 62, 64, 64, 88, 88, 142, 142, 215, 215, 219, 219, 242, 242, 249, 249, 279, 279, 301, 301, 306, 306, 342, 342]}}, "density_of_states": {"bin_width_cm-1": 20, "percent_of_modes": [1, 10, 12, 11, 7, 2, 2, 2, 0, 0, 8, 9, 7, 6, 8, 10, 3, 3]}, "mean_frequency_cm-1": 175, "mean_frequency_by_element_cm-1": {"In": 124, "Se": 121, "S": 253}, "debye_temperature_of_the_mean_frequency_K": 335, "widest_gap_cm-1": 44, "branch_groups": [{"branches": 10, "range_cm-1": [0, 77], "kinetic_energy_percent": {"In": 57, "Se": 32, "S": 11}}, {"branches": 2, "range_cm-1": [86, 99], "kinetic_energy_percent": {"In": 78, "S": 16}}, {"branches": 2, "range_cm-1": [108, 160], "kinetic_energy_percent": {"In": 77, "S": 14}}, {"branches": 8, "range_cm-1": [204, 269], "kinetic_energy_percent": {"S": 49, "Se": 30, "In": 21}}, {"branches": 8, "range_cm-1": [278, 354], "kinetic_energy_percent": {"S": 80, "In": 19}}], "zero_point_energy_meV_per_atom": 32.5, "vibrational_free_energy_meV_per_atom": {"50 K": 31, "100 K": 25, "200 K": 1, "298 K": -32, "600 K": -178, "1000 K": -430}, "vibrational_entropy_J_per_K_mol_atoms": {"50 K": 7.6, "100 K": 15.8, "200 K": 28.5, "298 K": 37.4, "600 K": 54.1, "1000 K": 66.7}, "isochoric_heat_capacity_J_per_K_mol_atoms": {"50 K": 9.0, "100 K": 15.1, "200 K": 21.2, "298 K": 23.1, "600 K": 24.4, "1000 K": 24.8}, "isochoric_specific_heat_at_298_K_J_per_g_K": 0.309, "mean_on_site_force_constant_N_per_m": {"In": 162, "Se": 103, "S": 134}, "rms_displacement_along_one_axis_at_298_K_Å": {"In": 0.149, "Se": 0.197, "S": 0.144}, "rms_displacement_along_one_axis_at_0_K_Å": {"In": 0.046, "Se": 0.059, "S": 0.056}, "rms_displacement_by_axis_at_298_K_Å": {"In": {"c": 0.148, "perpendicular to c": 0.149}, "Se": {"c": 0.152, "perpendicular to c": 0.216}, "S": {"c": 0.144, "perpendicular to c": 0.144}}}, "structure": {"cell": {"a": 7.324, "c": 11.245}, "sites": [["In", "8b", 0, 0.234, 0], ["Se", "4a", 0, 0, 0.6066], ["S", "8b", 0, 0.2499, 0.2194]], "relaxed_in": "r²SCAN+rVV10", "starting_structure": "a calculated one, made by putting other elements into a structure from the Materials Project or the Crystallography Open Database and relaxing it with the learned potential PET-OMat"}, "ground_state": {"method": "r²SCAN+rVV10", "program": "dft", "energy_above_hull_meV_per_atom": 70, "magnetic_order": "none"}, "notes_on_the_results": {"notes": ["The optical frequencies at Γ are without the shift of the longitudinal modes, which takes none above the highest.", "The zone's boundary is listed only where a wave doubles the cell. The softest mode there has 54% of its kinetic energy on In, 33% on Se and 13% on S, and moves the atoms mostly perpendicular to c. Se moves furthest."]}, "run_times": {"this_property": ["r²SCAN+rVV10 single point (10 atoms, 128 k-points): 19 s on 4 vCPUs (AMD EPYC).", "r²SCAN+rVV10 single point, 41 runs: from 11 s (10 atoms, 128 k-points) to 37 s (20 atoms, 64 k-points) on 16 vCPUs (AMD EPYC), summing to 17 min.", "r²SCAN DFPT permittivity and Born charges with their ground state (10 atoms, 75 k-points, further k-points of its own for the field's response): 13 s on 16 vCPUs (AMD EPYC).", "phonopy, phonon spectrum and thermal properties from given force constants (10 atoms): 3 s on 4 vCPUs (AMD EPYC).", "phonopy, phonon density of states from given force constants (10 atoms): 3 s on 4 vCPUs (AMD EPYC).", "phonopy, phonon dispersion from given force constants (10 atoms): 1 s on 4 vCPUs (AMD EPYC).", "Together these used 4.7 vCPU-hours."]}}